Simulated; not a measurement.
{"formula": "BaPd2BiAs", "space_group": "P2_1/m", "property": "electric field gradients and quadrupole couplings", "method": {"name": "r²SCAN", "program": "dft", "known_error": "In our tests on 74 crystals, 83 quadrupole couplings of various elements lay typically 10% from the measured ones, and within 25% four times in five, though small ones can be far off."}, "notes": ["The gradients are for atoms at rest. Vzz is the tensor's principal value of largest size. A coupling is the size of eQVzz/h, for the isotope's tabulated quadrupole moment Q (Stone, IAEA, INDC(NDS)-0833, 2021, and for Bi arXiv:2503.19488). A site's number counts its element's sites in the structure's order. The gradients are calculated with harder PAW data than usual, which can change the gradients at elements other than Bi by about a tenth.", "Spin–orbit coupling is left out, which can move the gradients at and beside Bi. In our tests it moved some heavy elements' by next to nothing, and Bi's in Bi₂Se₃ by over half."], "caution": "Some of these results are doubtful; see the notes after them.", "values": {"sites": {"Ba": {"Vzz_1e21_V_per_m2": -4.32, "asymmetry": 0.32, "isotope": "137Ba", "quadrupole_coupling_size_MHz": 24.6, "highest_NQR_line_MHz": 12.5}, "Pd1": {"Vzz_1e21_V_per_m2": null}, "Pd2": {"Vzz_1e21_V_per_m2": null}, "Bi": {"Vzz_1e21_V_per_m2": 24.7, "asymmetry": 0.18, "Vzz_axis": "at 76° to its shortest bond (to Pd)", "isotope": "209Bi", "quadrupole_coupling_size_MHz": 252, "highest_NQR_line_MHz": 41.9}, "As": {"Vzz_1e21_V_per_m2": -13.0, "asymmetry": 0.21, "isotope": "75As", "quadrupole_coupling_size_MHz": 97.8, "highest_NQR_line_MHz": 49.3}}}, "structure": {"cell": {"a": 4.813, "b": 4.734, "c": 10.513, "beta": 91.63}, "sites": [["Ba", "2e", 0.2397, 0.25, 0.2667], ["Pd", "2e", 0.2522, 0.25, 0.593], ["Pd", "2e", 0.7994, 0.25, 0.0004], ["Bi", "2e", 0.2836, 0.25, 0.8696], ["As", "2e", 0.7483, 0.25, 0.5019]], "relaxed_in": "r²SCAN", "starting_structure": "a calculated one, made by putting other elements into a structure from the Materials Project or the Crystallography Open Database and relaxing it with the learned potential PET-OMat"}, "ground_state": {"method": "r²SCAN", "program": "dft", "energy_above_hull_meV_per_atom": 8, "magnetic_order": "none"}, "notes_on_the_results": {"notes": ["In 10²¹ V/m², Vzz comes out as +2.81 (asymmetry 0.38) at Pd1 and +2.31 (asymmetry 0.91) at Pd2. That isn't given as a value, since it's what is left of large parts that cancel, on which our codes have disagreed.", "By Löwdin's projections, Bi's p orbital along the axis of Vzz holds 1.08 electrons, and the two across it 1.16 each on average. These counts move charge from anions to cations, so they compare only between sites with like neighbours, and to about 0.03 electron. In our tests an imbalance of under 0.2 electron followed the gradient poorly.", "At Ba and As, a coarser mesh of k-points may change the gradient by up to a quarter, or by 0.04 × 10²¹ V/m² where it is small.", "Where the asymmetry is near 1, Vzz's sign and axis say little."]}, "run_times": {"this_property": ["r²SCAN single point with electric field gradients, 2 runs (10 atoms, 800 eV cutoff): 49 s (756 k-points) and 2.0 min (1,690 k-points) on 16 vCPUs (AMD EPYC).", "r²SCAN single point (10 atoms, 360 k-points): 17 s on 16 vCPUs (AMD EPYC).", "Together these used 49 vCPU-minutes."]}}